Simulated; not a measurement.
{"formula": "Ge8Se7S", "space_group": "P-1", "property": "point defect", "of": {"defect": "interstitial H"}, "method": {"name": "DD-RSH-CAM supercell at one k-point, with the atoms relaxed from where r²SCAN+rVV10 left them after a search in PBEsol, and corrected for its size, with r²SCAN+rVV10's changes of energy in a larger supercell of 192 atoms", "program": "VASP 6.6.1, with our DFT code for the band gap and the permittivities, and pydefect 0.10.1 for the correction", "known_error": "Hydrogen's levels were 0.13 eV from measured ones on average in eight semiconductors; those tests had no larger supercell and no relaxation in the hybrid."}, "notes": ["Charges from +1 to −1 were calculated, in a supercell of 96 atoms whose images lie 12.4 Å apart. There, at one mean-value k-point, away from Γ, VASP relaxed 56 defect structures with PBEsol, and then, with r²SCAN+rVV10, the best at each charge that the defect held. A relaxation stops, often at its first step in the second functional, once it is predicted to gain under 4 meV more in the first or 8 meV in the second, and that gain is counted. One that runs out of steps may have up to 50 meV left. The size correction (after Kumagai and Oba) uses a static permittivity of 17 to 22 by axis.", "Only its likeliest places were calculated, so a lower one may have been missed. Only the nearest neighbours are listed, so longer bonds may be left out."], "caution": "The crystal's structure or ground state is in some doubt; see the notes after the results.", "structure": {"cell": {"a": 8.805, "b": 8.805, "c": 11.539, "alpha": 73.81, "beta": 73.65, "gamma": 62.17}, "sites": [["Ge", "2i", 0.088, 0.2162, 0.1227], ["Ge", "2i", 0.0898, 0.4721, 0.6256], ["Ge", "2i", 0.1533, 0.0244, 0.8768], ["Ge", "2i", 0.1587, 0.7781, 0.3762], ["Ge", "2i", 0.3332, 0.7267, 0.6297], ["Ge", "2i", 0.3495, 0.4641, 0.1214], ["Ge", "2i", 0.4004, 0.2845, 0.8785], ["Ge", "2i", 0.409, 0.0274, 0.3754], ["Se", "2i", 0.0305, 0.5211, 0.1459], ["Se", "2i", 0.1023, 0.0964, 0.3512], ["Se", "2i", 0.1471, 0.1537, 0.6481], ["Se", "2i", 0.2808, 0.7701, 0.1469], ["Se", "2i", 0.358, 0.3437, 0.3496], ["Se", "2i", 0.3936, 0.4076, 0.6505], ["Se", "2i", 0.4698, 0.9778, 0.8529], ["S", "2i", 0.2156, 0.7361, 0.8467]], "relaxed_in": "r²SCAN+rVV10", "starting_structure": "an ordered model of a disordered alloy, made by putting other elements into a structure from the Materials Project or the Crystallography Open Database and relaxing it with the learned potential PET-OMat"}, "values": {"host_band_gap_eV": 1.41, "stable_charges": [1, -1], "transition_levels": [{"charges": "+1/-1", "above_valence_band_eV": 0.84, "below_conduction_band_eV": 0.57}]}, "ground_state": {"method": "r²SCAN+rVV10", "program": "our DFT code", "energy_above_hull_meV_per_atom": 30, "magnetic_order": "none"}, "notes_on_the_results": {"notes": ["VASP then relaxed the perfect cell and two of the defect's structures in DD-RSH-CAM, on the same lattice but without dispersion forces. The perfect cell's atoms moved by up to 0.03 Å, which gained 0.15 eV, and the defect's structures were given the same moves beforehand. The valence-band top is the perfect cell's highest level, moved by r²SCAN's step from its k-point to the true top. The gap of 1.41 eV is DD-RSH-CAM's by our DFT code on r²SCAN's structure, plus the 0.04 eV by which relaxing widened it at the cell's k-point. DD-RSH-CAM's share of exact exchange falls from 100% at short range to 8% at long range, which is the inverse of the crystal's electronic permittivity, and is half way between at 0.4 Å.", "With r²SCAN+rVV10, VASP also relaxed the states that are stable or nearly so in a larger supercell, of 192 atoms whose images lie 16.4 Å apart, and corrected them likewise. That changed their energies by −0.02 eV at +1 and −0.02 eV at −1. DD-RSH-CAM wasn't run in that cell, and its energies at those charges are given the same changes.", "As the Fermi level rises through the gap, the defect's charge goes from +1 to −1. (+1/−1) lies 0.84 eV above the valence-band top and 0.57 eV below the conduction-band bottom. It takes more than one electron at once (negative U), and there the charge 0 lies 0.56 eV higher by a hydrogen-like estimate.", "Counting from the valence-band top, the study from r²SCAN+rVV10's energies, in HSE06's gap of 1.4 eV, has (+1/−1) at 0.74 eV. That puts (+1/−1) 0.67 eV below HSE06's conduction-band bottom.", "At a charge of +1, it has 1 S at 1.34 Å, and one Ge atom has moved 0.9 Å away from it. At a charge of −1, it has 2 Ge at 1.76 Å.", "The defect's own relaxation in DD-RSH-CAM gained 0.02 eV at +1 and 0.02 eV at −1.", "From H₂ gas at 1000 K and 1 bar, whatever else that would form, H⁺ costs 0.73 eV with the Fermi level at the valence-band top.", "The remaining notes are on the crystal's structure and ground state.", "At its size, the gap in r²SCAN+rVV10 is typically 20 to 40% too narrow, by our tests, and can be under half the real one."]}, "run_times": {"this_property": ["Our DFT code, r²SCAN DFPT permittivity and Born charges with their ground state (32 atoms, 48 k-points, 100-point k-mesh for the density and further k-points of its own for the field's response): 9.8 min on 32 vCPUs (AMD EPYC).", "Our DFT code, RPA@r²SCAN dielectric matrix at one q-point with its ground state (32 atoms, 1 k-point, 3,118 empty bands, 100 eV screening cutoff): 2.0 min on 16 vCPUs (AMD EPYC).", "Our DFT code, DD-RSH-CAM single point (32 atoms, 12 k-points): 5.9 min on 32 vCPUs (Intel Xeon).", "Our DFT code, DD-RSH-CAM's screened stand-in single point with band energies (32 atoms, 12 k-points, bands at 9 k-points): 7.8 min on 32 vCPUs (AMD EPYC).", "Our DFT code, r²SCAN single point, 2 runs (32 atoms): 56 s (18 k-points) and 95 s (60 k-points) on 4 vCPUs (Intel Xeon).", "Our DFT code, r²SCAN single point with band energies (32 atoms, 18 k-points, bands at 68 k-points): 4 s on one H100 GPU.", "Our DFT code, r²SCAN single point with band energies, 2 runs (32 atoms): 54 s (32 k-points, bands at 4 k-points) and 77 s (18 k-points, bands at 52 k-points) on 4 vCPUs (Intel Xeon 6975P-C).", "Our DFT code, HSE06 single point with band energies (32 atoms, 12 k-points, bands at 9 k-points): 14 min on 32 vCPUs (Intel Xeon).", "Our DFT code, r²SCAN DFPT Γ-point phonons, permittivity and Born charges with their ground state (32 atoms, 48 k-points, 100-point k-mesh for the density and further k-points of its own for the field's response): 9.6 min on 32 vCPUs (AMD EPYC).", "pydefect, finite-size charge corrections, 60 runs: 2 to 4 s each on 4 vCPUs, summing to 2.6 min.", "Its runs, timed or not, include those on the perfect crystal, and the semilocal search for the defect's structures."]}}